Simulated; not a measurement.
{"formula": "FeS2", "space_group": "Pa-3", "property": "sound speeds, the Debye temperature, and rough estimates of the thermal conductivity", "method": {"name": "Christoffel's equation for sound, starting from the crystal as relaxed in rVV10", "program": "VASP 6.6.1", "run_in": "rVV10", "by_quantity": ["Debye temperature, longitudinal speed of sound, transverse speed of sound: rVV10, from the elastic constants"], "in_general": "The elastic constants, from strained cells in the ground state's own method, give the speeds and the Debye temperature. Cahill's model gives the conductivity of a glass, and Slack's formula a rough one for the crystal, with no scattering calculated and the anharmonicity guessed from Poisson's ratio. In our test on 51 measured crystals, with r²SCAN's elastic constants, Slack's was typically off by a factor of 2.6, either way. The ground state's own program gives the stresses. Our own scripts fit the elastic constants to them, and apply the published formulas."}, "values": {"longitudinal_sound_speed_of_a_polycrystal_in_km/s": 7.97, "shear_sound_speed_of_a_polycrystal_in_km/s": 5.05, "Debye_mean_of_the_sound_speeds_in_km/s": 5.52, "highest_sound_speed_in_any_direction_in_km/s": 8.63, "lowest_sound_speed_in_any_direction_in_km/s": 4.6, "acoustic_impedance_of_a_polycrystal_in_MRayl": 38.7, "Debye_temperature_from_the_elastic_constants_in_K": 688, "least_lattice_thermal_conductivity_at_300_K_by_Cahill's_model_in_W/(m_K)": 1.34, "lattice_thermal_conductivity_at_300_K_by_Slack's_formula_in_W/(m_K)": 49.2}, "structure": {"cell": {"a": 5.476}, "sites": [["Fe", "4a", 0, 0, 0], ["S", "8c", 0.3832, 0.3832, 0.3832]], "relaxed_in": "rVV10", "starting_structure": "a measured one from the Crystallography Open Database"}, "notes_on_the_results": {"notes": ["Sound, from the elastic constants by VASP's rVV10: in a polycrystal 7.97 km/s lengthwise and 5.05 in shear, from a bulk modulus of 143 GPa, a shear modulus of 124 GPa and a density of 4.85 g/cm³. Its acoustic impedance is 38.7 MRayl.", "The three waves' speeds in km/s are 8.63, 4.60 and 4.60 along a. Over all directions they range from 4.60 to 8.63.", "Debye temperature: 688 K, from a mean speed of 5.52 km/s, which is over the single crystal's directions and weights the slowest waves most.", "Cahill's model gives 1.34 W/(m K) at 300 K for the conductivity that its lattice would have as a glass, which is roughly the least that it could have.", "Slack's formula gives 49 W/(m K) at 300 K, for 12 atoms in the primitive cell and a Grüneisen parameter of 1.16, which is only guessed from Poisson's ratio, 0.16. No scattering of phonons was calculated."]}, "run_times": {"this_calculation": ["The learned potential PET-OMat, finite-difference Hessian to precondition DFT's relaxation, 2 runs (12 atoms): 8 s each on 4 vCPUs (AMD EPYC).", "VASP, rVV10 relaxation in a fixed cell for the elastic constants, 2 runs (12 atoms, 11×11×11 k-mesh, 2 steps): 16 to 25 min each on 16 vCPUs (AMD EPYC).", "Together these used 11 vCPU-hours."]}}